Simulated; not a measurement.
{"formula": "ScRhIrGa", "space_group": "Pmmm", "property": "optical response and colour of a metal", "method": {"name": "r²SCAN", "program": "dft", "known_error": "In our tests on 21 metals, its reflectance near 633 nm missed the measured one by 4 percentage points in the median, but by 19 to 28 in copper, TiN and AuAl₂, and in an earlier test by 38 in VN."}, "notes": ["The spectrum is that of independent particles, without local fields or spin–orbit coupling. The free electrons' damping isn't calculated, but taken as 0.1 eV. The transitions between bands are smeared by 0.1 eV, and their lifetimes, which would smooth peaks and dips, are left out.", "A reflectance is a flat surface's at normal incidence, and the colour is that of its mirror reflection in daylight. They and ε are means over polarisations. The film is free-standing and has that mean ε, and the sunlight is AM1.5G. The sphere is far smaller than the wavelength, and a value for a range is a mean over photon energy. The dip is the lowest clear local minimum from 390 to 750 nm, and its place is only rough.", "The lowest plasmon is taken as the first energy at which ε₁ rises through zero with an ε₂ under 2, or under 5 if that zero is sharp. The strongest peak of energy loss can lie far higher. Over 8 eV ε₁ often grazes zero, so the plasmon can be many eV wide, and another zero could have counted. Its energy hasn't been tested against measurement."], "values": {"unscreened_plasma_energy_of_free_electrons_eV": 3.13, "least_unscreened_plasma_energy_over_polarisations_eV": 2.75, "polarisation_of_plasmon_and_onset": "along a", "lowest_plasmon_eV": 13.91, "interband_onset_eV": null, "reflectance_percent": {"450 nm": 52, "550 nm": 51, "633 nm": 48, "650 nm": 49}, "permittivity_at_633_nm": {"ε1": 5.6, "ε2": 19}, "dip_in_reflectance": {"wavelength_nm": 630, "reflectance_percent": 48}, "interband_ε2": {"0.5 eV": 33, "0.75 eV": 47, "1 eV": 45, "1.25 eV": 33, "1.5 eV": 28, "2 eV": 19, "3 eV": 14, "5 eV": 15}, "colour_CIELAB": {"L*": 77, "a*": -3, "b*": 0, "C*": 3}, "sunlight_absorbed_by_an_opaque_piece_percent": 45, "daylight_through_a_10_nm_film_percent": 21, "width_of_hyperbolic_range_eV": 0.0, "absorption_of_a_small_sphere_in_water_um2_per_um3": {"400 to 700 nm": 13, "700 to 1350 nm": 4.5}, "mean_interband_ε2_from_800_to_2500_nm": 39}, "structure": {"cell": {"a": 3.323, "b": 4.203, "c": 4.268}, "sites": [["Sc", "1a", 0, 0, 0], ["Rh", "1f", 0.5, 0.5, 0], ["Ir", "1d", 0.5, 0, 0.5], ["Ga", "1g", 0, 0.5, 0.5]], "relaxed_in": "r²SCAN", "starting_structure": "a calculated one from the Alexandria database"}, "ground_state": {"method": "r²SCAN", "program": "dft", "energy_above_hull_meV_per_atom": 19, "magnetic_order": "none"}, "notes_on_the_results": {"notes": ["The free electrons' plasma energy is 3.13 eV (3.8 along a, 2.7 along b and 2.8 along c). The plasmon is given for light polarised along a, where the crystal conducts best. That polarisation's ε₁ first rises through zero at 0.39 eV, but with an ε₂ of 43 that is too damped to count as a plasmon. The lowest zero that is sharp, or has little loss, is the plasmon at 13.91 eV.", "Up to 8 eV, the mean ε₂ of the transitions between bands has local peaks of 47 at 0.8 eV and 16 at 4.8 eV. For light polarised along a, the ε₂ of the transitions between bands is already over 1 at 0.3 eV, the lowest energy that is looked at, so no onset is given. A clear window, in which it stays under 1 just above the plasmon, is looked for only where the plasmon lies under 5 eV.", "At 633 nm, by axis, ε is 5.9 + 13i along a, 6.2 + 22i along b and 4.8 + 22i along c. Depending on the polarisation, it reflects 41% along a, 52% along b and 52% along c, a contrast of 11 points.", "Between 0.5 and 5 eV, a small sphere of it in water absorbs with its most prominent peak at 3.48 eV, where its cross-section for each volume is 28 μm² per μm³ and ε is 1.5 + 10i for the polarisation that absorbs most. By 5 eV that cross-section has risen further, to 34. The sphere's plasmon needs ε₁ near −3.5 and a small ε₂.", "From 0.87 eV to 1.79 eV, ε₁ is negative for one polarisation and positive for another, and that is the widest of several such stretches. But to count as hyperbolic it has to be larger in size than ε₂ in both, and no such range is 0.05 eV wide. Within that stretch it comes nearest at 1.10 eV, where ε is −21 + 43i along a, 18 + 38i along b and 16 + 37i along c.", "The remaining notes are on the crystal's structure and ground state.", "The crystal lies 19 meV per atom above another structure of this formula, one from Alexandria in space group F-43m."]}, "run_times": {"this_property": ["r²SCAN single point with independent-particle optics (4 atoms, 900 k-points, 225-point k-mesh for the optics, 64 bands, k·p interpolation between the k-points): 35 s on 4 vCPUs (AMD EPYC)."]}}